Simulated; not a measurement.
{"step": "Si–O + H₂ → Si–H + H–O", "site": "one of the stack's own Si–O bonds", "place": "0.6 Å into the Si₀.₅Ge₀.₅ from interface 1, strained Si₀.₅Ge₀.₅(001) under SiO₂", "stack": "SiO₂ on strained Si₀.₅Ge₀.₅(001)", "series": ["the reactions of one bond (at Si104–O144, one of the stack's own Si–O bonds) in a stack of SiO₂ on strained Si₀.₅Ge₀.₅(001), by the reagent", "the step X–Y + H₂ → X–H + H–Y (X and Y are the bond's own atoms), at the bonds of one interface in a stack of SiO₂ on strained Si₀.₅Ge₀.₅(001), at interface 1, strained Si₀.₅Ge₀.₅(001) under SiO₂"], "model": "The clean cell has 208 atoms and is 10.9 × 10.9 Å in the plane. It repeats 18 Å of Si₀.₅Ge₀.₅ and 12 Å of amorphous SiO₂, with no vacuum. In the plane the Si₀.₅Ge₀.₅ has r²SCAN's lattice constant of Si (a = 5.444 Å). The alloy is ordered, but its atoms that bond to the film's anions are all Si, and so are those that bear H. Its band edges are those of a 16-atom cell, which in r²SCAN lay within 0.06 eV (about 10% of the gap) of the mean of six random 64-atom ones. The film is one small, fully bonded network of about 2.2 g/cm³, which stands in for the glass. The channel's atoms with one, two and three bonds to O number 2, 5 and 2 at interface 1, and 2, 5 and 0 at interface 2. The cell has the bonds of a model of SiO₂ on Si(001). That is one of 48 networks that were annealed by switching bonds under a model of springs, with six H atoms on chosen sorts of site. The learned potential PET-MAD relaxed the lowest, and r²SCAN chose among eight for a low energy, a clean gap, a small field in the channel and a usual density. The cell was aged until 47 anneals and pushes with PET-MAD proposed nothing that r²SCAN put 0.01 eV lower. r²SCAN then relaxed its atoms and its period. A real interface has many local structures, and this is only one. The disorder of so small a cell leaves a built-in field of about 0.5 V/nm in the film, in HSE06, which shifts its levels with depth.", "method": "Plane-wave PAW DFT in our DFT code, with waves that fade out about a cutoff of 510 eV and end at 561, the one k-point (¼, ¼, ¼) and 0.01 eV of Gaussian smearing. A model of springs sketched routes for this step, with its possible partners and the sides from which they meet. A learned potential followed those, and proposed 2 routes. The meta-GGA r²SCAN took a single point at each one's top, and relaxed the ends of each, with all atoms free in a fixed lattice. It ran a climbing-image nudged elastic band of five inner images on 2 of them, and the one with about the lowest top is given, with a preference for the named bonds and for low ends. The screened hybrid HSE06 then relaxed that route's ends and band again. The values in the double range-separated hybrid HISS are single points on HSE06's structures. The values in r²SCAN+rVV10 and the GGA RPBE are single points on r²SCAN's structures. The periodic images of each stage's fitted dipole are removed by this study's own model of layered dielectrics. Every functional's start, top and end were solved with a search for lower electronic states. This is one step at one site of one model, and another mechanism can be lower. The energies have no vibrations, tunnelling or temperature.", "known_errors": "Against 10 measured activation energies of H₂'s reaction with dangling bonds and of the H's loss, with zero-point terms, HSE06 was 0.35 eV off on average (16% of their size). That missed our marks, but beat predicting no change between like cases. The others' mean misses were: HISS 0.36 eV (17%), r²SCAN 0.39 eV (18%). At the Si and Ge of a channel, its barriers counted from H₂ in the gas were on average 0.33 eV too low (21%), and its energies to free an H atom 0.48 eV too high (18%). Some of the measured barriers count from H₂ dissolved in the oxide, which could move that first error by 0.1 eV (6%) either way. Those are all in Si, SiGe, SiC or SiO₂, and no other material's, passivant's or step's energy was checked. In 162 cases drawn at random, a wider search from another seed found a top over 0.1 eV lower in r²SCAN for 11, by up to 1.05 eV (65% of its barrier). In 124 cases, VASP's r²SCAN barrier on the same structures differed by 0.01 eV on average (0.9%).", "notes": ["In r²SCAN another route's start, with the reactants placed otherwise, lies 0.16 eV under this one's, so the barrier from there is that much higher."], "conventions": "The reaction energy is the end's less the start's. Each is this route's own local minimum, with the reactants or the products side by side, and their lowest form can lie well under it. Atoms keep their numbers in the clean stack, but for added ones and the site's own H, which follow those, and z runs across the layers. Each near atom is given in one periodic image, so a bond may cross the cell's edge. An IAO charge is an atom's charge in our DFT code's intrinsic atomic orbitals.", "bonds_in_HSE06": {"broken": ["Si104–O144", "H209–H210"], "formed": ["Si104–H209", "O144–H210"]}, "barrier_eV": {"HSE06": 2.24, "HISS": 2.42, "r²SCAN": 2.33, "r²SCAN+rVV10": 2.33, "RPBE": 2.2}, "reverse_barrier_eV": {"HSE06": 0.75, "HISS": 0.86, "r²SCAN": 0.67, "r²SCAN+rVV10": 0.67, "RPBE": 0.62}, "reaction_energy_eV": {"HSE06": 1.49, "HISS": 1.56, "r²SCAN": 1.66, "r²SCAN+rVV10": 1.66, "RPBE": 1.58}, "eV over the neutral site alone and H₂ in the gas": {"start": {"HSE06": 0.32, "HISS": 0.28, "r²SCAN": 0.23, "r²SCAN+rVV10": 0.12, "RPBE": 0.58}, "top": {"HSE06": 2.56, "HISS": 2.7, "r²SCAN": 2.56, "r²SCAN+rVV10": 2.45, "RPBE": 2.77}, "end": {"HSE06": 1.81, "HISS": 1.84, "r²SCAN": 1.89, "r²SCAN+rVV10": 1.79, "RPBE": 2.16}}, "agreement_of_the_functionals": {"spread_of_the_barrier": "0.22 eV, or 10% of HSE06's barrier", "all_give_the_reaction_energy_one_sign": true}, "paths": {"HSE06": {"distance_along_it_angstrom": [0.0, 1.06, 2.06, 3.46, 5.0, 6.31, 7.59], "uncorrected_energy_eV": [0.0, 0.01, 0.02, 0.28, 2.24, 1.66, 1.5], "lengths_angstrom": {"Si104–O144": [1.65, 1.66, 1.66, 1.66, 1.87, 2.31, 2.39], "Si104–H209": [3.81, 3.07, 3.66, 2.77, 1.74, 1.5, 1.48], "O144–H210": [2.97, 3.51, 2.85, 2.21, 1.12, 0.96, 0.96], "H209–H210": [0.74, 0.74, 0.74, 0.74, 1.13, 1.77, 1.87]}}, "r²SCAN": {"distance_along_it_angstrom": [0.0, 0.77, 1.71, 2.6, 3.38, 4.71, 5.87], "uncorrected_energy_eV": [0.0, 0.06, 0.3, 0.93, 2.33, 1.79, 1.66], "lengths_angstrom": {"Si104–O144": [1.66, 1.66, 1.67, 1.7, 1.89, 2.32, 2.4], "Si104–H209": [3.8, 3.37, 2.73, 2.22, 1.72, 1.51, 1.49], "O144–H210": [2.95, 2.52, 2.24, 1.82, 1.12, 0.97, 0.97], "H209–H210": [0.74, 0.74, 0.74, 0.74, 1.14, 1.77, 1.88]}}}, "hydrogen's_vibrations_in_r²SCAN": {"moving_atoms_with_all_others_held": ["H209", "H210"], "harmonic_modes_per_cm": {"start": [342, 370, 433, 475, 514, 4419], "top": ["963i", 658, 1101, 1149, 1566, 1936], "end": [347, 488, 967, 1187, 2119, 3617], "H₂ in the gas": [4437]}, "zero_point_energy_to_add_eV": {"barrier": {"H": -0.009, "D": -0.006}, "top_over_H₂_in_the_gas": {"H": 0.12, "D": 0.09}, "reverse_barrier": {"H": -0.144, "D": -0.102}, "reaction_energy": {"H": 0.135, "D": 0.095}}}, "rates": {"about": "Estimates as (kT/h) exp(−barrier/kT), with any zero-point term above, and with no entropy or tunnelling. They are for atoms that already lie as at that end, so the supply of a reactant isn't in them. A barrier under 0.15 eV has none, nor has a path with no top between its ends, or an end that is held or that lies over a dip. The isotope ratio is from the harmonic partition functions of the modes above. An error of 0.1 eV is a factor of 18 at 125 °C, and of 6 at 400 °C.", "forward at 125 °C": {"log10_per_second": {"HSE06": -15.3, "HISS": -17.6, "r²SCAN": -16.5, "r²SCAN+rVV10": -16.5, "RPBE": -14.8}, "spread_in_decades": 2.8, "rate_over_that_with_D_for_every_moving_H": 2.0}, "forward at 400 °C": {"log10_per_second": {"HSE06": -3.6, "HISS": -4.9, "r²SCAN": -4.2, "r²SCAN+rVV10": -4.2, "RPBE": -3.3}, "spread_in_decades": 1.6, "rate_over_that_with_D_for_every_moving_H": 2.0}, "reverse at 125 °C": {"log10_per_second": {"HSE06": 5.2, "HISS": 3.9, "r²SCAN": 6.3, "r²SCAN+rVV10": 6.3, "RPBE": 6.9}, "spread_in_decades": 3.0, "rate_over_that_with_D_for_every_moving_H": 4.3}, "reverse at 400 °C": {"log10_per_second": {"HSE06": 8.6, "HISS": 7.8, "r²SCAN": 9.2, "r²SCAN+rVV10": 9.2, "RPBE": 9.6}, "spread_in_decades": 1.8, "rate_over_that_with_D_for_every_moving_H": 2.6}}, "electrons_in_HSE06": {"gap of Si₀.₅Ge₀.₅, eV": 0.74, "start": {"iao_charges": {"H209": 0.01, "H210": 0.0, "Si104": 1.02, "O144": -0.89}}, "top": {"iao_charges": {"H209": -0.26, "H210": 0.33, "Si104": 0.89, "O144": -0.8}}, "end": {"iao_charges": {"H209": -0.16, "H210": 0.41, "Si104": 0.67, "O144": -0.82}}}, "ends_in_HSE06": {"start": [{"atom": "H209", "bonds_angstrom": {"H210": 0.742}}, {"atom": "H210", "bonds_angstrom": {"H209": 0.742}}, {"atom": "Si104", "bonds_angstrom": {"O196": 1.637, "O144": 1.654, "Si96": 2.303, "Si89": 2.324}, "bond_angles_degrees": [105.5, 107.4, 108.0, 108.8, 109.3, 117.6]}, {"atom": "O144", "bonds_angstrom": {"Si101": 1.647, "Si104": 1.654}, "bond_angles_degrees": [142.6]}], "end": [{"atom": "H209", "bonds_angstrom": {"Si104": 1.483}}, {"atom": "H210", "bonds_angstrom": {"O144": 0.963}}, {"atom": "Si104", "bonds_angstrom": {"H209": 1.483, "O196": 1.673, "Si96": 2.317, "Si89": 2.341}, "bond_angles_degrees": [93.2, 98.4, 101.2, 110.6, 123.0, 126.1]}, {"atom": "O144", "bonds_angstrom": {"H210": 0.963, "Si101": 1.654}, "bond_angles_degrees": [112.3]}]}, "near_atoms_in_HSE06_angstrom": {"start": {"H210": [-0.11, -1.37, 1.43], "O144": [0.32, 0.66, -0.7], "H209": [0.02, -1.69, 2.08], "Si104": [1.35, -0.51, -1.28], "Si101": [-0.77, 1.79, -1.18], "O174": [-2.27, -0.34, 1.11], "O196": [1.98, -1.31, 0.0], "O171": [-1.27, 2.63, 0.12], "Si105": [-2.78, -1.68, 0.29], "Si96": [0.15, -2.03, -2.52], "O173": [1.28, 1.85, 2.41], "Ge103": [-1.16, -3.07, -0.81], "O169": [-1.01, 0.64, 3.18], "Ge93": [-2.48, 0.62, -2.42], "Si135": [-2.45, 0.18, 2.63], "Si122": [0.52, 0.94, 3.53], "O197": [3.13, 1.87, 0.45], "O179": [1.32, -0.45, 3.65], "Si89": [2.84, 0.48, -2.77], "Si131": [2.56, -2.58, 0.83], "Si138": [2.86, 1.9, 2.03], "O191": [1.51, -3.83, 0.86], "Si125": [-0.07, -4.24, 1.06], "Si94": [0.27, 3.29, -2.64], "O204": [2.91, -2.06, 2.32], "Si134": [2.87, -0.77, 3.3], "O192": [3.53, 0.56, 2.65], "O107": [3.87, 1.51, -2.02], "O201": [-0.31, -4.01, 2.66]}, "top, those over 0.1 Å from the start": {"H210": [0.0, 0.0, 0.0], "O144": [0.35, 0.83, -0.66], "H209": [0.22, -1.1, 0.11], "Si104": [1.35, -0.67, -1.14], "Si101": [-0.82, 1.93, -1.25], "O174": [-2.17, -0.38, 1.13], "O196": [2.46, -1.39, -0.15], "O179": [1.29, -0.54, 3.52], "Si89": [2.75, 0.43, -2.69], "Si131": [2.71, -2.65, 0.84], "O204": [3.01, -2.09, 2.33], "O201": [-0.31, -3.89, 2.66]}, "end, those over 0.1 Å from the start": {"H210": [0.37, 1.12, 0.16], "O144": [0.21, 1.01, -0.78], "H209": [1.39, -0.45, 0.3], "Si104": [1.69, -0.84, -1.1], "Si101": [-0.98, 2.03, -1.32], "O174": [-2.13, -0.44, 1.17], "O196": [2.62, -2.15, -0.63], "O171": [-1.46, 2.74, 0.06], "Si96": [0.18, -1.96, -2.44], "O173": [1.19, 1.76, 2.34], "O169": [-1.07, 0.61, 3.29], "Si122": [0.5, 0.82, 3.5], "O197": [3.11, 1.98, 0.48], "O179": [1.25, -0.61, 3.44], "Si131": [2.78, -2.97, 0.76], "O191": [1.55, -4.01, 0.96], "Si94": [0.24, 3.4, -2.74], "O204": [2.95, -2.05, 2.08], "Si134": [2.83, -0.86, 3.15], "O201": [-0.33, -3.9, 2.68]}}, "other_routes_in_r²SCAN": ["Its top lies 0.06 eV over the given one's."], "run_times": ["r²SCAN relaxation in our DFT code (208 atoms): 57 s on 16 vCPUs (AMD EPYC).", "r²SCAN single point with a search for lower states in our DFT code, 4 runs (208 to 210 atoms): 113 to 306 s each on 16 vCPUs (AMD EPYC, AMD EPYC 9755, Intel Xeon).", "sketches of the reaction's routes from a model of springs: 5 s on 2 vCPUs (AMD EPYC).", "searches for saddles and their ends with a learned potential, and not DFT (210 atoms): 139 s on one shared H100.", "r²SCAN single point in our DFT code, 2 runs (210 atoms): 50 to 61 s each on 16 vCPUs (Intel Xeon, Intel Xeon 6975P-C).", "r²SCAN relaxation of a reaction's end in our DFT code, 4 runs (210 atoms): 115 to 243 s each on 16 vCPUs (AMD EPYC 9755, Intel Xeon).", "r²SCAN elastic band in our DFT code, 2 runs (210 atoms): 972 to 1,766 s each on 16 vCPUs (Intel Xeon).", "HSE06 relaxation in our DFT code (208 atoms): 292 s on 16 vCPUs (AMD EPYC).", "HSE06 single point with a search for lower states in our DFT code (208 atoms): 31 s on one H200.", "HSE06 relaxation of a reaction's end in our DFT code, 2 runs (210 atoms): 241 to 431 s each on 16 vCPUs (AMD EPYC, Intel Xeon).", "HSE06 elastic band in our DFT code (210 atoms): 3,745 s on 32 vCPUs (Intel Xeon).", "HSE06 single point with a search for lower states in our DFT code, 3 runs (210 atoms): 948 to 1,832 s each on 32 vCPUs (Intel Xeon).", "HISS single point with a search for lower states in our DFT code, 3 runs (210 atoms): 771 to 1,574 s each on 32 vCPUs (Intel Xeon).", "HISS single point with a search for lower states in our DFT code (208 atoms): 64 s on one H100.", "RPBE single point with a search for lower states in our DFT code, 4 runs (208 to 210 atoms): 84 to 116 s each on 16 vCPUs (AMD EPYC, Intel Xeon).", "r²SCAN+rVV10 single point with a search for lower states in our DFT code, 4 runs (208 to 210 atoms): 103 to 322 s each on 16 vCPUs (AMD EPYC, Intel Xeon).", "r²SCAN displacements of hydrogen in our DFT code, 3 runs (210 atoms): 265 to 567 s each on 16 vCPUs (AMD EPYC, AMD EPYC 9755, Intel Xeon)."]}